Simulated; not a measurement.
{"formula": "MoAlB4", "space_group": "Immm", "property": "plasma frequency and Fermi velocity", "method": {"name": "r²SCAN", "program": "The DFT code and BoltzTraP2 26.3.1", "known_error": "In our tests on 28 metals, its plasma frequencies missed the measured ones by 13% in the median and were mostly too high, most of all in the magnets Fe and FeSn, at 1.7 and 2.6 times the measured."}, "notes": ["BoltzTraP2 interpolated the bands from 645 irreducible k-points. The sums over the Fermi surface are at 300 K, without spin–orbit coupling. The plasma frequency is Drude's, unscreened. All electrons are taken to have one mean free path λ, which isn't calculated. Correlations that make electrons heavier are left out."], "structure": {"cell": {"a": 2.973, "b": 5.14, "c": 6.715}, "sites": [["Mo", "2a", 0, 0, 0], ["Al", "2c", 0.5, 0.5, 0], ["B", "8l", 0, 0.3361, 0.2448]], "relaxed_in": "r²SCAN", "starting_structure": "a calculated one from the Open Quantum Materials Database"}, "values": {"plasma_frequency_eV": 5.31, "rms_fermi_velocity_1e5_m_per_s": 5.88, "resistivity_times_mean_free_path_1e-16_ohm_m2": 11.4, "lowest_plasma_frequency_eV": 4.41, "highest_plasma_frequency_eV": 6.15, "resistivity_times_mean_free_path_along_best_axis_1e-16_ohm_m2": 8.96, "resistivity_times_mean_free_path_along_worst_axis_1e-16_ohm_m2": 14.9}, "ground_state": {"method": "r²SCAN", "program": "dft", "energy_above_hull_meV_per_atom": 43, "magnetic_order": "none"}, "notes_on_the_results": {"notes": ["The plasma frequency is 6.15 eV along c, 5.23 along b and 4.41 along a, with a root mean square of 5.31. On their own k-mesh, these sums have 0.27 states per eV and atom at the Fermi level.", "The resistivity times λ is 8.96 × 10⁻¹⁶ Ω m² along c, 11.8 along b and 14.9 along a, with a harmonic mean of 11.4."]}, "run_times": {"this_property": ["r²SCAN single point with band energies, 2 runs (6 atoms, 864 k-points): 10 s (bands at 244 k-points) and 10 s (bands at 320 k-points) on 4 vCPUs (AMD EPYC).", "r²SCAN single point with band energies (6 atoms, 864 k-points, bands at 645 k-points): 7 s on 16 vCPUs (AMD EPYC).", "BoltzTraP2, band interpolation and Boltzmann transport, 2 runs (6 atoms, 3 bands): 7 s (244 irreducible k-points) and 8 s (645 irreducible k-points) on 4 vCPUs (AMD EPYC).", "Together these used 4.2 vCPU-minutes."]}}